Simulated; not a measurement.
{"formula": "Ni3Ir", "space_group": "Cmmm", "property": "Mössbauer parameters", "of": {"nucleus": "193Ir"}, "method": {"name": "r²SCAN", "program": "dft", "known_error": "These runs use the DFT code's usual PAW data, as the ground state did."}, "notes": ["The hyperfine field rests on the calculated magnetic order, leaves out its orbital and dipolar parts, which can be as large, and isn't given as a value. It has hardly been tested at this nucleus, and may be several times off.", "Spin–orbit coupling is left out, which can move the gradients at and beside Ir. In our tests it moved some heavy elements' by next to nothing, and Bi's in Bi₂Se₃ by over half.", "The gradients are those of the magnetic state, whose order, uneven filling of the orbitals or slight distortion can give a site a gradient or an asymmetry that the structure's symmetry forbids.", "The remaining notes are on the crystal's structure and ground state.", "r²SCAN can give a metal moments that are too large, or that the real one lacks, and can choose the wrong order."], "structure": {"cell": {"a": 5.099, "b": 7.168, "c": 2.56}, "sites": [["Ni", "2a", 0, 0, 0], ["Ni", "4f", 0.25, 0.25, 0.5], ["Ir", "2b", 0.5, 0, 0]], "relaxed_in": "r²SCAN", "starting_structure": "a calculated one from the Alexandria database"}, "values": {"sites": {"Ir": {"isomer_shift_mm_per_s": 1.11, "quadrupole_splitting_mm_per_s": -0.17, "contact_hyperfine_field_T": null}}}, "ground_state": {"method": "r²SCAN", "program": "dft", "energy_above_hull_meV_per_atom": 25, "magnetic_order": "ferromagnetic"}, "notes_on_the_results": {"notes": ["The parameters are for atoms at rest. Velocities are for the γ ray of 73 keV. The splitting has the sign of eQVzz, for the ground level's tabulated quadrupole moment Q of +751 mb (Stone, IAEA, INDC(NDS)-0833, 2021).", "At Ir, a coarser mesh of k-points changes the quadrupole splitting by 0.08 mm/s.", "So its gradient, in 10²¹ V/m², isn't given as a value: Vzz = −1.02 along a (towards a neighbouring Ni) and η = 0.75.", "At Ir the calculation gives a contact hyperfine field of −45.0 T, counted as positive along the crystal's net spin moment.", "By Löwdin's projections in the DFT code, Ir's d orbitals hold 8.04 electrons, and dxy + dx²−y² − (dxz + dyz)/2 − dz² is −0.12, with z along the axis of Vzz. These counts move charge from anions to cations, so they compare only between sites with like neighbours, and to about 0.03 electron. A positive imbalance makes Vzz more positive, but uneven p orbitals, which aren't counted, often outweigh it.", "The isomer shift is against Ir metal, from the density at the nucleus by a straight line that is fitted to the measured shifts of 7 sites. So few sites make the known error itself unsure, and five of them are complex ions, which we calculated in salts of our own choice.", "The remaining notes are on the crystal's structure and ground state.", "Another structure of this formula, one from Alexandria in space group Pnma, lies 10 meV per atom below the crystal."]}, "run_times": {"this_property": ["r²SCAN single point with electric field gradients (4 atoms, 21,296 k-points, spin-polarised): 1.7 min on 16 vCPUs (Intel Xeon).", "r²SCAN single point with electric field gradients on a coarser k-mesh as a check (4 atoms, 8,192 k-points, spin-polarised): 31 s on 16 vCPUs (Intel Xeon).", "r²SCAN single point (4 atoms, 4,394 k-points, spin-polarised): 49 s on 16 vCPUs (AMD EPYC).", "Together these used 49 vCPU-minutes."]}}